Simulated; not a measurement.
{"formula": "KEuPSe4", "space_group": "P2_1/m", "property": "magnetocrystalline anisotropy and orbital moments", "method": {"name": "r²SCAN with spin–orbit coupling, by second variation with a local stand-in for r²SCAN's exchange–correlation kernel in the spins' response", "program": "dft", "known_error": "On insulators of Gd and Eu in our tests, the results that passed our checks missed the measured anisotropy by up to 0.4 meV for each such atom."}, "notes": ["These values belong to the calculated collinear order, which may well not be the real one, and another order would have others.", "The finest k-mesh has 192 points, with 414 empty bands and a smearing of 0.05 eV.", "In the calculated order, spins are opposed in half of the Eu–Eu pairs at 4.55 Å and in half at 5.31 Å. The real crystal's pattern can be another.", "The remaining notes are on the crystal's structure and ground state.", "r²SCAN can make the volume of a compound of divalent Eu 5% too small.", "r²SCAN puts europium's filled 4f states too high, so the real gap may be much wider than r²SCAN's.", "r²SCAN+rVV10 can choose the wrong magnetic order, or give one to a crystal that really has none."], "caution": "Some of these results are doubtful; see the notes after them.", "values": {"anisotropy_constant_MJ_per_m3": null}, "structure": {"cell": {"a": 6.797, "b": 6.902, "c": 8.912, "beta": 107.77}, "sites": [["K", "2e", 0.2266, 0.25, 0.4308], ["Eu", "2e", 0.2715, 0.25, 0.9512], ["P", "2e", 0.702, 0.25, 0.8044], ["Se", "2e", 0.8787, 0.25, 0.0586], ["Se", "2e", 0.9021, 0.25, 0.6514], ["Se", "4f", 0.4938, 0.5042, 0.7583]], "relaxed_in": "r²SCAN+rVV10", "starting_structure": "a measured one from the Crystallography Open Database"}, "ground_state": {"method": "r²SCAN+rVV10", "program": "dft", "energy_above_hull_meV_per_atom": 13, "magnetic_order": "antiferromagnetic", "kind_of_order_is_decided_in_this_method": false}, "notes_on_the_results": {"notes": ["None of the figures below is given as a value, since in r²SCAN Eu's f shell has an orbital moment of 0.25 μB against its spin, so it isn't just half filled, and semilocal functionals misjudge f levels that lie so near the Fermi level.", "Spin–orbit coupling is added to the collinear state by second variation. In r²SCAN the spin moments within atomic spheres are Eu ±6.84 μB. Without spin–orbit coupling, and on a rough k-mesh, the gap is about 0.2 eV.", "The easiest direction comes out as [1 −0.26 −0.17]. Spins along [0.24 1 −0.01] cost 1.11 meV per magnetic atom more, and along [0.64 −0.04 1], the hardest, 3.61. The barrier between the first two is K = 0.89 MJ/m³, to within about 0.15 from the k-points and their smearing. The order has less symmetry than the crystal, and these directions are for one of its domains.", "Orbital moments within atomic spheres, in second variation, with the spins along [1 −0.26 −0.17] and then along [0.24 1 −0.01], and positive where parallel to the atom's spin: Eu −0.250 and −0.226 μB.", "Nor is the anisotropy settled, since in the self-consistent runs with spin–orbit coupling it has next to no gap.", "The remaining notes are on the crystal's structure and ground state.", "The magnetic order is undecided, since the lowest states are too close to rank with confidence."]}, "run_times": {"this_property": ["r²SCAN single point with force-theorem magnetic anisotropy, 2 runs (28 atoms, 24 k-points, spin-polarised): 5.1 min and 28 min (192-point k-mesh for the non-self-consistent bands) on 16 vCPUs (AMD EPYC).", "pymatgen, Ewald sums of magnetic dipoles: 1 s on 4 vCPUs (Intel Xeon).", "r²SCAN+SOC single point, 3 runs (28 atoms, 192 k-points): 52 to 62 min each on 32 vCPUs (AMD EPYC), summing to 2.8 h.", "Together these used 100 vCPU-hours."]}}